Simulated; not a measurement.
{"formula": "PbO2", "space_group": "Pbcn", "property": "point defect", "of": {"defect": "N on O's site"}, "method": {"name": "r²SCAN supercell at one k-point, searched from several starting structures in PBEsol, corrected for its size, and set against HSE06's band edges", "program": "VASP 6.6.1, with our DFT code for the band edges and the permittivity, and pydefect 0.10.1 for the correction", "known_error": "Twenty-four acceptors' levels were 0.26 eV from measured ones on average, and mostly too deep; formation energies were 0.5 eV off for Schottky and Frenkel pairs, nearly all in halides, and a like calculation of neutral oxygen vacancies was 0.8 eV off; those tests had no host whose gap r²SCAN closes."}, "notes": ["Charges from +3 to −1 were calculated, in a supercell of 48 atoms whose images lie 9.5 Å apart. There, at one mean-value k-point, away from Γ, VASP relaxed 14 defect structures with PBEsol, and then, with r²SCAN, the best at each charge that the defect held. A relaxation stops, often at its first step in the second functional, once it is predicted to gain under 4 meV more in the first or 8 meV in the second, and that gain is counted. One that runs out of steps may have up to 50 meV left. The size correction (after Kumagai and Oba) uses a static permittivity of 18 to 23 by axis, from our DFT code's perturbation theory with r²SCAN. That functional gives this crystal next to no gap, so the permittivity is a rough one, from a coarse k-mesh that avoids the points of high symmetry, and with the response to a field in HSE06.", "Only the nearest neighbours are listed, so longer bonds may be left out.", "The values leave out spin–orbit coupling."], "caution": "Some of these results are doubtful; see the notes after them.", "structure": {"cell": {"a": 5.044, "b": 5.949, "c": 5.479}, "sites": [["Pb", "4c", 0, 0.179, 0.25], ["O", "8d", 0.2325, 0.0958, 0.5722]], "relaxed_in": "r²SCAN", "starting_structure": "a measured one from the Crystallography Open Database"}, "values": {"stable_charges": null, "transition_levels": null, "formation_energy_with_fermi_level_at_valence_band_top_eV": null, "formation_energy_with_fermi_level_in_mid_gap_eV": null}, "ground_state": {"method": "r²SCAN", "program": "our DFT code", "energy_above_hull_meV_per_atom": 0, "magnetic_order": "none"}, "notes_on_the_results": {"notes": ["The band edges are HSE06's, by our DFT code, 0.2 eV apart. Aligned by the mean electrostatic potential, HSE06's valence-band top lies 0.69 eV below r²SCAN's, and its conduction-band bottom 0.46 eV below r²SCAN's, whose bands overlap by 0.03 eV with the supercell's settings. Since its bands meet or nearly do, r²SCAN's edges needn't be the same states as HSE06's, so whatever rests on them is rough. Unless it is said below, a deep level stays put while those edges move, so its depth changes by that edge's shift.", "The defect's levels aren't settled, since at a charge of +3 the whole cell rearranged. Started from the same rearrangement, the perfect supercell gains nothing that matters in PBEsol, so the rearrangement is the defect's own, and reaches too far for this cell.", "The study goes on without counting those runs of the defect, so none of the numbers below is settled. As the Fermi level rises through the gap, the defect's charge goes from +1 to 0. (+1/0) isn't settled: at a charge of +1, a further electron may well be held like the one before it, but this method can't show by how much. It isn't known whether the defect can turn negative.", "At a charge of −1, it has 3 Pb at 2.15 to 2.22 Å, where O had 3 Pb at 2.14 to 2.24 Å, and lies 0.3 Å off the site.", "Formation energy, not settled: −0.52 eV or less with the Fermi level in mid-gap (−0.59 eV or less at the valence-band top and −0.52 eV or less at the conduction-band bottom), with chemical potentials, counted from the elements at 0 K, of −1.03 eV for N and −0.25 eV for O, in equilibrium with N₂ gas at 1000 K and 1 bar and solid Pb₃O₄ from the Materials Project. By these energies the crystal can't form from O₂ at 1000 K and 1 bar (−1.10 eV for O), so the growth that needs the least of that gas is taken, whether or not it is the best. Where the energy is below zero, the defect would form until it had moved the Fermi level.", "At a charge of +3 at least one starting structure didn't settle, or rearranged the whole cell, and is left out. Not every starting structure settled in the search for a distortion that traps an electron at a charge of +3, so a lower state at a charge of +2 may have been missed.", "Another form of this crystal is 2 meV per atom lower, so this one may be unstable to a distortion that this supercell can't hold.", "The remaining notes are on the crystal's structure and ground state.", "The ground state's bands, in r²SCAN, touch or overlap only slightly, and that functional can close a real gap."]}, "run_times": {"this_property": ["Our DFT code, r²SCAN single point (12 atoms, 54 k-points): 4 s on 4 vCPUs (AMD EPYC 9R45).", "Our DFT code, HSE06 single point with band energies, 3 runs (12 atoms, 108 k-points, bands at 4 k-points): 75 to 94 s each on 16 vCPUs (AMD EPYC), summing to 4.3 min.", "Our DFT code, r²SCAN single point with band energies (12 atoms, 108 k-points, bands at 4 k-points): 5 s on 4 vCPUs (AMD EPYC 9R45).", "Our DFT code, r²SCAN DFPT permittivity and Born charges with their ground state, stopped by an error (12 atoms, 54 k-points): 2.1 min on 16 vCPUs (AMD EPYC).", "Our DFT code, HSE06 DFPT permittivity and Born charges with their ground state (12 atoms, 54 k-points): 6.7 min on 16 vCPUs (Intel Xeon 6975P-C).", "Our DFT code, r²SCAN DFPT Γ-point phonons with their ground state (12 atoms, 54 k-points): 12 min on 16 vCPUs (Intel Xeon).", "pydefect, finite-size charge corrections, 18 runs: 2 to 4 s each on 4 vCPUs, summing to 39 s.", "Its runs, timed or not, include those on the perfect crystal, and any on an element, but not those behind its hull of competing phases."]}}